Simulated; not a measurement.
{"film": "amorphous Ta₂O₅", "guest": "Ge", "method": "Plane-wave PAW DFT in our DFT code, at Γ, in fixed periodic cells with one added atom of the guest. Many starts were proposed by a learned potential, and r²SCAN found every structure here, with a cutoff of 330 eV, coarse grids and a held total spin. Energies are single points at those structures, with a free spin and the program's search for lower electronic states, in r²SCAN, r²SCAN+rVV10 and PBEsol at 570 eV, and in HSE06 and DD-PBE0 at 510 eV. (The cutoffs are smooth, and the program's warnings quote their upper ends, 10% higher.) Another method may prefer another site, spin or path than r²SCAN's. DD-PBE0 is PBE0 with 1/ε∞ of exact exchange, here 0.23. A full shell with a wide gap was tested for a magnetic state only in r²SCAN. There is no spin–orbit coupling, and no thermal or zero-point term. A cell's highest filled and lowest empty Kohn–Sham levels are given where they lie at the guest, shifted for its images, which can put them outside the gap.", "cells": "The film is modelled by 6 periodic cells, with no surface, which were chosen from 8 for a low energy and a wide gap. First the learned potential PET-MAD-S 1.6 quenched them from the melt at a median rate of about 70 K/ps, with springs to keep hot anions from pairing. r²SCAN, in an earlier build of our DFT code, then aged each by keeping whichever of over 100 local disturbances lowered it, and r²SCAN+rVV10 relaxed it to zero stress. This record uses 3 of them.", "check_against_measurements": "We found no measured energy of solution or charge level to check these against. Ten ions' bonds in silica, two silicate glasses and As₂Se₃ were a mean of 3.7% from those in X-ray absorption, and mostly too long, which missed our mark of 3%. The measured ions have compensating charges nearby, which these lack, and six are in a glass of another composition.", "known_errors": "Cells scatter by a median 0.14 eV, and in 10 trials another seed's first search moved the stablest energy by a mean of 0.15 eV (each about 6% of a typical one), and at worst by 0.65 eV. In cells four times as large, 9 energies at charge +1 moved by a mean of 0.02 eV (about 1%), 16 at +2 by 0.10 eV (2%), and 10 at higher charges by 0.25 eV (5%), and at worst by 0.53 eV. About a tenth of charged sites have a potential that is centred away from the guest, and can be further off. VASP's r²SCAN, at the same structures, differed from 21 energies of solution by a mean of 0.04 eV (1.5%). A search twice as hard found a site over 0.1 eV lower for 16 of 81 charges, and ended that much higher for 3. Real films have rarer and deeper sites, and other defects, than a few small cells do, and their density may differ.", "film_alone": {"atoms_in_a_cell": {"O": 75, "Ta": 30}, "density_g_per_cm3": 7.82, "r²SCAN_permittivity_at_Γ_as_a_median_of_three_cells": {"static": 22.33, "optical": 4.35}, "gap_at_Γ_eV": {"r²SCAN": 3.74, "r²SCAN+rVV10": 3.73, "PBEsol": 3.27, "HSE06": 4.81, "DD-PBE0": 5.39}}, "definitions": "An energy of solution is that of moving one atom from its own crystal (diamond-type Ge, relaxed in each semilocal method on a dense mesh), or from the vacuum, to the lowest site found in a cell. Any electrons go to or from the middle of that method's gap. A real contact sets another Fermi level, and each eV higher adds the charge × 1 eV, so a negative energy needn't mean that the metal dissolves. A charge is the whole cell's, and needn't be the guest's oxidation state. Its images are corrected by Kumagai and Oba's scheme. Charges from 0 to +4 were tried. A learned potential relaxed over 100 starts in a cell, in its voids and its bonds, and at each charge r²SCAN relaxed the lowest few and some others. In cell 1 r²SCAN also started from low sites found there for Cu, Mn and Zn. In cell 2 r²SCAN also started from low sites found there for Hf, Cu and Cr. In cell 3 r²SCAN also started from low sites found there for W, Ti and Zn. The guest replaces no atom, so a slow reaction with the film could end lower. A charge has values only if r²SCAN leaves no loose electron, hole or spin in the film in at least half of the cells, though the film's own bonds may take up or give a pair of electrons. A level under 0 or over the gap lies in a band. Two of the film's atoms count as bonded up to 0.33 Å over their covalent radii's sum, unless both are Si, Ge, B or P and they share two or more N, O or C neighbours. A bond is listed as broken or made only if their distance also changes by over 0.5 Å, and a metal's contacts with metals, Si or Ge aren't listed.", "stablest_charge_at_mid-gap": {"r²SCAN": "+4", "r²SCAN+rVV10": "+4", "PBEsol": "+4", "HSE06": "+4", "DD-PBE0": "+4"}, "its_mean_energy_of_solution_eV": {"from_its_crystal": {"r²SCAN": -1.47, "r²SCAN+rVV10": -1.64, "PBEsol": -1.34}, "from_the_free_atom": {"r²SCAN": -5.35, "r²SCAN+rVV10": -5.7, "PBEsol": -5.49, "HSE06": -6.07, "DD-PBE0": -5.98}}, "references'_moments_μB": {"the_free_atom": 2.0}, "mean_charge_levels_over_the_valence_edge_eV": {"r²SCAN": {"+4/+2": 2.24, "+2/0": 3.25}, "r²SCAN+rVV10": {"+4/+2": 2.22, "+2/0": 3.24}, "PBEsol": {"+4/+2": 1.91, "+2/0": 2.89}, "HSE06": {"+4/+2": 3.06, "+2/0": 4.05}, "DD-PBE0": {"+4/+2": 3.31, "+2/0": 4.32}}, "methods_agree_on": {"the_stablest_charge": true, "the_sign_from_its_crystal": true, "the_sign_from_the_free_atom": true}, "by_charge": {"0": {"mean_from_its_crystal_eV": {"r²SCAN": 2.03, "r²SCAN+rVV10": 1.8, "PBEsol": 1.71}, "mean_from_the_free_atom_eV": {"r²SCAN": -1.84, "r²SCAN+rVV10": -2.26, "PBEsol": -2.43, "HSE06": -1.5, "DD-PBE0": -1.51}, "r²SCAN_lowest_sites": {"cell 1": {"film's_bonds_changed": {"broken": {"Ta–O": 4}, "made": {"Ta–O": 3}}, "neighbours_Å": "O 1.96, O 1.97, Ta 2.65, Ta 2.76", "guest's_Bader_charge_e": 0.63, "cell's_moment_μB": 0, "highest_filled_level": {"over_the_film's_valence_edge_eV": 2.23, "share_on_the_guest": 0.34}, "atoms_within_3.6_Å_of_the_guest_xyz": "O -0.12 1.15 1.59; O 0.60 -1.28 1.37; Ta 2.33 0.27 -1.24; Ta -2.56 -1.02 0.14; O 1.32 1.94 -1.45; O 2.43 -1.38 -0.32; O -2.10 -0.49 1.84; O -1.32 -2.55 -0.14; Ta -0.36 -0.32 2.95; O -2.26 -0.97 -1.98; O 0.64 -1.35 -2.86; O -0.54 3.41 0.09; Ta 2.08 -2.55 1.22"}, "cell 2": {"from_its_crystal_eV": 2.0, "film's_bonds_changed": {"broken": {"Ta–O": 3}, "made": {"Ta–O": 2}}, "neighbours_Å": "O 1.93, O 2.07, Ta 3.02", "guest's_Bader_charge_e": 0.69, "cell's_moment_μB": 0, "highest_filled_level": {"over_the_film's_valence_edge_eV": 2.33, "share_on_the_guest": 0.31}, "atoms_within_3.6_Å_of_the_guest_xyz": "O -1.37 1.34 0.22; O -0.80 -0.69 -1.78; O 1.84 -1.13 -1.70; O -2.59 -1.10 0.24; Ta 0.95 0.22 -2.69; O -1.56 -0.26 2.43; Ta -1.18 -2.04 1.90; O 0.75 2.84 0.71; O 0.84 -2.30 1.79; Ta -1.44 -2.42 -1.31; O 0.22 1.95 -2.60; Ta -3.34 0.94 0.32; O -1.22 -3.30 0.36; O 3.49 -0.72 0.39"}, "cell 3": {"from_its_crystal_eV": 1.91, "film's_bonds_changed": {"broken": {"Ta–O": 2}, "made": {"Ta–O": 2}}, "neighbours_Å": "O 1.92, O 1.95, Ta 2.87", "guest's_Bader_charge_e": 0.62, "cell's_moment_μB": 0, "atoms_within_3.6_Å_of_the_guest_xyz": "O -0.69 1.69 -0.62; O 1.00 0.17 -1.67; Ta -0.33 -1.24 -2.44; Ta 2.20 0.29 1.83; O 1.68 -2.27 -0.60; O 0.68 1.50 2.44; O -1.22 -2.31 1.37; O 0.77 -0.97 2.70; O 3.10 -0.32 0.25; O -1.15 0.34 -2.92; O -1.97 0.33 2.45; O -3.13 -0.47 -0.45; Ta 2.79 -0.80 -1.60; Ta -0.31 2.09 -2.57; Ta -2.53 -2.17 0.10; O -1.61 -2.58 -1.71"}}}, "+1": {"mean_from_its_crystal_eV": {"r²SCAN": 0.77, "r²SCAN+rVV10": 0.54, "PBEsol": 0.61}, "mean_from_the_free_atom_eV": {"r²SCAN": -3.11, "r²SCAN+rVV10": -3.52, "PBEsol": -3.54, "HSE06": -2.98, "DD-PBE0": -2.98}, "r²SCAN_lowest_sites": {"cell 1": {"from_its_crystal_eV": 0.77, "charge_correction_in_that_eV": 0.1, "film's_bonds_changed": "none", "neighbours_Å": "O 1.94, O 1.96, O 2.11", "guest's_Bader_charge_e": 1.42, "cell's_moment_μB": 1.0, "atoms_within_3.6_Å_of_the_guest_xyz": "O 1.43 0.20 -1.30; O 0.51 1.56 1.07; O -1.13 1.59 -0.82; O 2.08 -1.43 0.78; O 0.89 -2.55 -1.14; O -2.91 -0.26 -0.83; O -0.62 0.05 -3.10; Ta -1.35 2.80 0.79; O -1.81 -2.72 -0.07; Ta 2.59 -1.66 -1.28; Ta -2.23 0.89 -2.35; O -2.12 1.77 2.08; Ta 1.29 0.90 -3.13; Ta 2.05 2.13 1.99"}, "cell 2": {"from_its_crystal_eV": 0.64, "charge_correction_in_that_eV": 0.05, "film's_bonds_changed": {"broken": {"Ta–O": 2}, "made": {"Ta–O": 1}}, "neighbours_Å": "O 1.89, O 1.98", "guest's_Bader_charge_e": 1.17, "cell's_moment_μB": 1.0, "guest's_Hirshfeld_moment_μB": 0.27, "atoms_within_3.6_Å_of_the_guest_xyz": "O -1.37 1.07 -0.74; O -1.27 -0.59 1.41; O 0.67 -2.43 0.80; O 0.76 2.58 -0.54; Ta -1.39 -2.49 0.85; O -0.93 1.92 2.17; O -2.66 -1.35 -0.61; O 1.66 -0.99 -2.43; O 1.60 0.56 2.78; O 3.15 1.19 0.39; Ta -1.06 3.17 -1.05; Ta -3.36 0.61 -0.80; O -0.93 -1.28 -3.19"}, "cell 3": {"from_its_crystal_eV": 0.89, "charge_correction_in_that_eV": 0.08, "film's_bonds_changed": {"made": {"Ta–O": 1}}, "neighbours_Å": "O 1.90, O 1.91, Ta 3.10", "guest's_Bader_charge_e": 0.94, "cell's_moment_μB": 1.0, "guest's_Hirshfeld_moment_μB": 0.39, "atoms_within_3.6_Å_of_the_guest_xyz": "O 0.18 -0.98 -1.62; O 0.85 -1.22 1.19; O -2.30 -0.85 -1.11; O -0.64 2.47 1.38; O -1.77 -1.46 1.95; O 1.86 1.18 2.08; Ta -2.94 -0.52 0.75; Ta 1.17 2.67 1.07; O 2.86 -0.43 -1.15; Ta -0.24 -2.59 2.20; Ta -1.50 -1.26 -2.79; O -2.35 1.04 2.30; Ta 1.87 -0.77 -2.80; O -3.22 1.37 -0.01; Ta 2.15 -0.53 2.74; O 0.73 3.45 -0.72"}}}, "+2": {"mean_from_its_crystal_eV": {"r²SCAN+rVV10": -0.94}, "mean_from_the_free_atom_eV": {"r²SCAN": -4.61, "r²SCAN+rVV10": -5.0, "PBEsol": -4.95, "HSE06": -4.78, "DD-PBE0": -4.76}, "r²SCAN_lowest_sites": {"cell 1": {"charge_correction_in_that_eV": 0.27, "film's_bonds_changed": "none", "neighbours_Å": "O 1.90, O 1.94, O 2.07", "guest's_Bader_charge_e": 1.41, "cell's_moment_μB": 0, "highest_filled_level": {"over_the_film's_valence_edge_eV": -0.18, "share_on_the_guest": 0.37}}, "cell 2": {"from_its_crystal_eV": -0.74, "charge_correction_in_that_eV": 0.26, "film's_bonds_changed": {"made": {"Ta–O": 1}}, "guest's_Bader_charge_e": 1.43, "cell's_moment_μB": 0, "highest_filled_level": {"over_the_film's_valence_edge_eV": 0.06, "share_on_the_guest": 0.39}, "atoms_within_3.6_Å_of_the_guest_xyz": "O -1.36 0.63 -1.12; O -1.45 -1.13 0.96; O -0.81 1.30 1.56; O 0.71 2.15 -0.86; O 0.59 -2.71 0.44; O 1.58 0.16 2.48; O 3.12 0.76 0.02; Ta -1.09 2.76 -1.45; Ta 0.49 1.69 2.81; Ta -2.41 -0.01 2.35; Ta -1.43 -3.03 0.51; O -2.58 -1.94 -1.15; O 1.63 -1.39 -2.76; O 1.83 2.52 1.60; Ta -3.34 0.15 -1.20"}, "cell 3": {"from_its_crystal_eV": -0.64, "charge_correction_in_that_eV": 0.25, "film's_bonds_changed": {"made": {"Ta–O": 1}}, "neighbours_Å": "O 1.88, O 1.95, O 1.96", "guest's_Bader_charge_e": 1.37, "cell's_moment_μB": 0, "highest_filled_level": {"over_the_film's_valence_edge_eV": 0.47, "share_on_the_guest": 0.38}, "atoms_within_3.6_Å_of_the_guest_xyz": "O 0.33 -1.10 -1.49; O 0.75 -1.10 1.42; O -1.78 -0.65 -0.49; O -0.69 2.36 1.53; O 2.85 -0.29 -0.94; Ta -1.41 -1.17 -2.57; O -1.84 -1.29 2.24; O 1.84 1.32 2.28; Ta 1.09 2.80 1.33; Ta 1.93 -0.65 -2.63; Ta -3.12 -0.44 1.14; Ta -0.29 -2.43 2.49; O 1.65 1.13 -2.87; O -1.46 0.60 -3.20"}}}, "+4": {"mean_from_its_crystal_eV": {"r²SCAN": -1.47, "r²SCAN+rVV10": -1.64, "PBEsol": -1.34}, "mean_from_the_free_atom_eV": {"r²SCAN": -5.35, "r²SCAN+rVV10": -5.7, "PBEsol": -5.49, "HSE06": -6.07, "DD-PBE0": -5.98}, "r²SCAN_lowest_sites": {"cell 1": {"from_its_crystal_eV": -1.36, "charge_correction_in_that_eV": 0.89, "film's_bonds_changed": {"broken": {"Ta–O": 2}, "made": {"Ta–O": 3}}, "neighbours_Å": "O 1.74, O 1.75, O 1.75, O 1.77", "guest's_Bader_charge_e": 2.53, "cell's_moment_μB": 0, "atoms_within_3.6_Å_of_the_guest_xyz": "O -0.22 -1.70 -0.28; O -1.20 0.81 0.99; O 1.62 0.39 0.55; O -0.43 1.03 -1.38; O 1.99 0.24 -2.08; O 0.54 -0.10 2.92; Ta -1.65 2.50 -0.34; O 0.25 3.03 0.18; O -0.51 -1.09 -2.95; Ta -1.26 0.34 3.00; Ta -1.26 -2.39 -1.92; Ta 3.21 0.53 -0.72; Ta 0.40 0.77 -3.22; Ta 2.44 0.31 2.54; O -2.44 -0.99 2.36"}, "cell 2": {"from_its_crystal_eV": -1.41, "charge_correction_in_that_eV": 0.69, "film's_bonds_changed": {"broken": {"Ta–O": 14}, "made": {"Ta–O": 16}}, "neighbours_Å": "O 1.71, O 1.72, O 1.74, O 1.79", "guest's_Bader_charge_e": 2.57, "cell's_moment_μB": 0, "atoms_within_3.6_Å_of_the_guest_xyz": "O 0.26 1.49 0.79; O -1.18 -0.01 -1.24; O -0.30 -1.31 1.10; O 1.53 -0.28 -0.89; Ta 1.45 -1.82 -2.03; O 0.58 -3.07 -1.08; O 1.42 2.66 -1.54; Ta 0.85 3.28 0.46; Ta -1.47 -0.14 -3.15; O 0.31 -0.96 -3.35; Ta -0.14 -2.15 2.77; O 1.55 -1.02 2.99; O -3.34 0.07 1.25"}, "cell 3": {"from_its_crystal_eV": -1.65, "charge_correction_in_that_eV": 0.86, "film's_bonds_changed": {"broken": {"Ta–O": 3}, "made": {"Ta–O": 2}}, "neighbours_Å": "O 1.78, O 1.79, O 1.82, O 1.86, O 1.96", "guest's_Bader_charge_e": 2.57, "cell's_moment_μB": 0}}}}, "charges_with_no_value": {"+3": "In r²SCAN an electron lies in the film, away from the guest, in most or all of the cells."}, "doubts": ["Some of these results are doubtful; see the notes after them."], "notes_on_the_results": {"doubts": ["At charge 0 in cell 1, the film ends 0.21 eV lower in r²SCAN once the guest is taken out again, and that gain isn't counted.", "At charge +1 in cell 1, in r²SCAN, r²SCAN+rVV10, PBEsol, HSE06 and DD-PBE0, an electron lies in the film, away from the guest.", "At charge +1 in cell 2, in PBEsol, much of the spin lies in the film, away from the guest."]}, "run_times": ["the guest's starting places, by geometry alone, 3 runs: 10 to 19 s each on 4 vCPUs (Intel Xeon).", "relaxations with a learned potential, and not DFT, 30 runs (106 atoms): 7 to 19 s each on one shared H100.", "relaxations at each charge, in r²SCAN at the searches' cutoff, in our DFT code, 3 runs (106 atoms): 2,418 to 3,995 s each on 8 vCPUs (Intel Xeon).", "relaxations at each charge, in r²SCAN at the searches' cutoff, in our DFT code, 18 runs (106 atoms): 153 to 986 s each on 4 vCPUs (AMD EPYC 9755).", "single points in r²SCAN, then r²SCAN+rVV10, then PBEsol, with the search for lower states, in our DFT code, 18 runs (105 to 106 atoms): 105 to 711 s each on 8 vCPUs (AMD EPYC, AMD EPYC 9755, Intel Xeon).", "single points in HSE06, then DD-PBE0, with the search for lower states, in our DFT code, 3 runs (105 atoms): 15 to 18 s each on one H200.", "relaxations of the film with the guest taken out, in r²SCAN at the searches' cutoff, in our DFT code, 6 runs (105 atoms): 231 to 918 s each on 4 vCPUs (AMD EPYC 9755).", "single points in r²SCAN, with the search for lower states, in our DFT code, 6 runs (105 atoms): 79 to 347 s each on 8 vCPUs (AMD EPYC, AMD EPYC 9755).", "single points in HSE06, then DD-PBE0, with the search for lower states, in our DFT code, 15 runs (106 atoms): 17 to 59 s each on one H100.", "the free atom in r²SCAN, in our DFT code (1 atoms): 193 s on 8 vCPUs (AMD EPYC).", "the free atom in r²SCAN+rVV10, in our DFT code (1 atoms): 156 s on 8 vCPUs (AMD EPYC).", "the free atom in PBEsol, in our DFT code (1 atoms): 48 s on 8 vCPUs (AMD EPYC).", "the free atom in HSE06, in our DFT code (1 atoms): 116 s on 8 vCPUs (AMD EPYC).", "the free atom in DD-PBE0, in our DFT code (1 atoms): 99 s on 8 vCPUs (Intel Xeon).", "the guest's own crystal, relaxed in r²SCAN, in our DFT code (2 atoms): 9 s on 8 vCPUs (AMD EPYC).", "the guest's own crystal, relaxed in r²SCAN+rVV10, in our DFT code (2 atoms): 16 s on 8 vCPUs (AMD EPYC).", "the guest's own crystal, relaxed in PBEsol, in our DFT code (2 atoms): 8 s on 8 vCPUs (AMD EPYC)."]}